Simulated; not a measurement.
{"formula": "CrPa4O10", "space_group": "P-1", "property": "plasma frequency and Fermi velocity", "method": {"name": "r²SCAN", "program": "The DFT code and BoltzTraP2 26.3.1", "known_error": "In our tests on 28 metals, its plasma frequencies missed the measured ones by 13% in the median and were mostly too high, most of all in the magnets Fe and FeSn, at 1.7 and 2.6 times the measured."}, "notes": ["BoltzTraP2 interpolated the bands from 1668 irreducible k-points. The sums over the Fermi surface are at 300 K, without spin–orbit coupling. The plasma frequency is Drude's, unscreened. All electrons are taken to have one mean free path λ, which isn't calculated. Correlations that make electrons heavier are left out.", "In reality an actinide's 5f bands are much changed by spin–orbit coupling and by correlation, which are left out, so these figures are only a rough guide wherever those bands reach the Fermi level.", "These are the figures of the magnetic order that is given, and can change much with that order.", "The remaining notes are on the crystal's structure and ground state.", "Few compounds of Pa have been made, so a missing competing phase is likelier than usual.", "A partly filled 5f shell has several states in r²SCAN, and a calculation can end in one that is up to 0.1 eV per atom above the lowest, with another gap and another ranking of the magnetic orders. An order of the 5f electrons can distort a crystal far more here than it really does: in our tests it strained a cubic one by 3.5%.", "Without a U, r²SCAN can turn an insulating oxide or halide with moments into a metal.", "r²SCAN can give a metal moments that are too large, or that the real one lacks, and can choose the wrong order."], "caution": "The crystal's structure or ground state is in some doubt; see the notes after the results.", "values": {"plasma_frequency_eV": 0.91, "rms_fermi_velocity_1e5_m_per_s": 1.17, "resistivity_times_mean_free_path_1e-16_ohm_m2": 73.5, "lowest_plasma_frequency_eV": 0.76, "highest_plasma_frequency_eV": 1.02, "resistivity_times_mean_free_path_along_best_axis_1e-16_ohm_m2": 62.4, "resistivity_times_mean_free_path_along_worst_axis_1e-16_ohm_m2": 97.7, "spin_polarisation_of_current_percent": -100}, "structure": {"cell": {"a": 5.394, "b": 6.486, "c": 6.56, "alpha": 81.84, "beta": 66.62, "gamma": 68.4}, "sites": [["Cr", "1a", 0, 0, 0], ["Pa", "2i", 0.1954, 0.3967, 0.1923], ["Pa", "2i", 0.3971, 0.8056, 0.4], ["O", "2i", 0.0328, 0.084, 0.2933], ["O", "2i", 0.1288, 0.2897, 0.8998], ["O", "2i", 0.2427, 0.5069, 0.5093], ["O", "2i", 0.3884, 0.6785, 0.109], ["O", "2i", 0.4981, 0.1167, 0.3185]], "relaxed_in": "r²SCAN", "starting_structure": "a calculated one from the Alexandria database"}, "ground_state": {"method": "r²SCAN", "program": "dft", "energy_above_hull_meV_per_atom": 34, "magnetic_order": "ferromagnetic", "kind_of_order_is_decided_in_this_method": false}, "notes_on_the_results": {"notes": ["The plasma frequency is 1.02 eV at 11° from [101], 0.92 at 20° from b and 0.76 at 17° from the normal to the bc plane, with a root mean square of 0.91.", "The resistivity times λ is 62.4 × 10⁻¹⁶ Ω m² at 13° from [101], 68.7 at 22° from the normal to the ac plane and 97.7 at 17° from the normal to the bc plane, with a harmonic mean of 73.5.", "The mean plasma frequency is 0.02 eV for the majority spin and 0.91 eV for the minority spin, which add in squares. In these sums the two spins have 0.00 and 0.30 states per eV and atom. With one relaxation time, the current's spin polarisation is 100%, in favour of the minority spin.", "The remaining notes are on the crystal's structure and ground state.", "The crystal's relaxation began in space group I4/m with 15 atoms in the primitive cell, and didn't keep that symmetry.", "The ground state's moments on protactinium are the spins alone, without the orbital moments that spin–orbit coupling brings. The real moments on protactinium, and their order, may be quite different, or they may vanish.", "The ground state's Fermi level lies about 0.4 eV above a gap of about 0.5 eV, with 2 electrons between them for every 15 atoms. r²SCAN puts the filled 5f levels of protactinium too high and the empty ones too low, which can close a gap, and then makes its magnetic order unreliable.", "Spin–orbit coupling takes the ground state's density of states at the Fermi level from 0.34 to 0.64 per eV per atom. So large a change may come from a sharp peak, and is then unreliable."]}, "run_times": {"this_property": ["r²SCAN single point with band energies, 7 runs (15 atoms, 504 k-points, spin-polarised): from 70 s (bands at 221 k-points) to 3.4 min (bands at 556 k-points) on 16 vCPUs (Intel Xeon), summing to 13 min.", "BoltzTraP2, band interpolation and Boltzmann transport, 3 runs (15 atoms, 13 bands): from 5 s (221 irreducible k-points) to 16 s (1,668 irreducible k-points) on 4 vCPUs (AMD EPYC), summing to 27 s.", "Together these used 3.6 vCPU-hours."]}}